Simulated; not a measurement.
{"formula": "SmNiP", "space_group": "P6_3/mmc", "property": "Bader charges", "method": {"name": "r²SCAN, with Bader's analysis of the density", "program": "our DFT code", "known_error": "In our tests on ten compounds of lanthanides with 4f in the core, our DFT code's charge on the lanthanide was 0.03 to 0.08 e higher than VASP's, and no other element's differed by more."}, "notes": ["A Bader charge is not an oxidation state: in a salt it's usually smaller, and in an alloy it also counts how the atoms share the space.", "Our own script averages the atoms' charges, and gives any maximum of the density on a bond between two like atoms of a non-metal or metalloid to those atoms.", "Electrons between the atoms, as in an electride, count as an atom's unless the density has a maximum there.", "The remaining notes are on the crystal's structure and ground state.", "Sm is calculated as trivalent, with its 4f electrons held in the core, so their moment and levels are left out. Its PAW file is pslibrary's, regenerated with an added f projector that was set by agreement with VASP."], "structure": {"cell": {"a": 3.916, "c": 15.95}, "sites": [["Sm", "2a", 0, 0, 0], ["Sm", "2b", 0, 0, 0.25], ["Ni", "4f", "1/3", "2/3", 0.1261], ["P", "4f", "1/3", "2/3", 0.6243]], "relaxed_in": "r²SCAN", "starting_structure": "a calculated one from the Materials Project"}, "values": {"mean_charges_e": {"Sm": 1.63, "Ni": -0.41, "P": -1.21}, "mean_basin_volumes_Å3": {"Sm": 17.5, "Ni": 15.0, "P": 20.5}}, "ground_state": {"method": "r²SCAN", "program": "our DFT code", "energy_above_hull_meV_per_atom": 7, "magnetic_order_without_4f_moments": "none"}, "notes_on_the_results": {"notes": ["The remaining notes are on the crystal's structure and ground state.", "The crystal lies 7 meV per atom above another structure of this formula, in space group P6_3/mmc too but with its atoms arranged differently."]}, "run_times": {"this_property": ["Our DFT code, r²SCAN single point with Bader charges (12 atoms, 676 k-points): 35 s on 4 vCPUs (AMD EPYC)."]}}